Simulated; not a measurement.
{"material": "Pt(111) on KTaO₃(110) (cubic perovskite structure)", "family": "metal films on oxides and halides", "design": {"metal": "Pt(111)", "substrate": "KTaO3(110)"}, "interface": "Pt(111) on KTaO₃(110) (cubic perovskite structure)", "metal_structure": "fcc", "model": "A clean film on a clean face, at 0 K. It is strained to a common cell with at least six of its atoms to a layer, and never to a smaller one or a multiple of that, even where the two lattices match, so it usually meets the face at many different sites. The work of adhesion is the work to part them, or twice the metal's surface energy if that is less. The contact angle follows from it by the Young–Dupré equation.", "method": "r²SCAN+rVV10 with PAW at 450 eV, in the DFT code. The learned potential PET-MAD searched for the face's reconstruction and the film's placing, and DFT relaxed the lowest that it found, with the ceramic's lower half held and the film's outer layers rigid. There is no dipole correction. Each material's crystal and surface energy, and an insulator's band edges, were calculated once beforehand, and aren't among this design's timed runs.", "check_against_measurements": {"summary": "The work of adhesion was compared with published wetting, mostly read at second hand (Harding 1970, Ogino 1973, Li 1992, Gladkikh 2015, and others). Nearly all is of liquid drops, whose works were divided by 0.78, the median ratio of the liquids' measured tensions to the calculated surface energies. On 46 pairs, changes were 0.73 J/m² off, against 0.84 for predicting none, but changes of substrate alone were no better than predicting none, and Fe, Co and Ni on silica came out about 1 J/m² too low. So the least change is supported only for a change of metal. A single contact angle, fitted to all pairs, does better, at 0.60. Pairs that reacted in the laboratory were left out, though some are allowed here, such as Ti on MgO. The angle was not scored, and the height and the barrier are unchecked. Three pairs that were found later, on Y₂O₃ and BaTiO₃, were missed by 0.4 to 0.6 J/m², and leave those figures nearly as they are. Only 16 of the listed crystals were compared, so the rest are unchecked, as are films of Sb, Bi and compounds.", "properties": {"work of adhesion": {"bar": "missed, with an error in a change of 0.73 J/m² where at most 0.45 was allowed, and 73% of signs right where 80% were needed", "least_change_taken_as_resolved": "0.8 J/m²"}}, "failed": {"a work of adhesion's change between two substrates": "an error in a change of 0.68 J/m², against a bar of 0.45 and 0.60 for predicting no change"}}, "warnings": ["This face is polar, so half of its outermost plane was moved to the slab's other side. A real one may be compensated otherwise.", "A barrier below about 1 eV may be no barrier at all, since r²SCAN's Fermi level stops near its own conduction edge, which lies up to 0.8 eV below HSE06's.", "There is no Hubbard U, and no spin unless the metal is a magnet, so electrons that pass to the oxide's cations are poorly described."], "work_of_adhesion_J_per_m2": 0.94, "work_to_part_J_per_m2": 0.94, "work_to_part_before_sides_relax_J_per_m2": 1.3, "work_to_part_by_PET_MAD_J_per_m2": 0.57, "given_back_as_sides_relax_J_per_m2": {"film": 0.1, "ceramic": 0.26}, "contact_angle_degrees": 123, "metal_surface_energy_J_per_m2": 2.1, "ceramic_surface_energy_mean_of_both_faces_J_per_m2": 1.57, "first_layer_above_highest_ceramic_atom_angstrom": 1.82, "first_layer_to_nearest_ceramic_atom": {"Pt–O": {"least_angstrom": 2.04, "mean_angstrom": 2.75, "film_atoms": 16, "film_atoms_near_the_least": 5, "near_means_within_angstrom": 0.35}, "Pt–K": {"least_angstrom": 3.15, "mean_angstrom": 3.56, "film_atoms": 16, "film_atoms_near_the_least": 7, "near_means_within_angstrom": 0.35}, "Pt–Ta": {"least_angstrom": 2.97, "mean_angstrom": 3.69, "film_atoms": 16, "film_atoms_near_the_least": 2, "near_means_within_angstrom": 0.35}}, "in_the_top_angstrom_of_a_cell_of_the_bare_face": "1 O and 1 K", "area_angstrom2": 112.1, "film_principal_strains": [0.035, 0.0141], "angle_as_laid_between_film_shortest_in_plane_bond_and_face_shortest_repeat_degrees": 29.5, "k_mesh": [5, 2, 1], "ceramic_HSE06_gap_on_its_mesh_eV": 3.6, "barrier_definition": "The bulk's HSE06 conduction edge, lined up on the electrostatic potential at the slab's middle atoms, less the slab's r²SCAN+rVV10 Fermi level. The range is the span of those atoms' line-ups. That span is between single sites of a thin, relaxed slab, and isn't the mean's error. In 173 test designs the innermost atoms alone moved the mean by at most about 0.25 eV.", "bulk_HSE06_and_r2SCAN_edges_seconds_on_16_CPUs": 7, "crystals": ["KTaO₃ is indexed in Pm-3m, with a = 3.981 Å, as DFT relaxed it. It started from the Crystallography Open Database's entry 2102087, which PET-MAD relaxed first."], "structure_relaxed_by_PET_MAD": {"cell_angstrom": [[-5.63, 0.0, 0.0], [0.0, -19.905, 0.0], [0.0, 0.0, 28.012]], "elements": ["O", "O", "O", "O", "O", "K", "K", "K", "K", "K", "Ta", "Ta", "Ta", "Ta", "Ta", "O", "O", "O", "O", "O", "O", "O", "O", "O", "O", "O", "O", "O", "O", "O", "K", "K", "K", "K", "K", "Ta", "Ta", "Ta", "Ta", "Ta", "O", "O", "O", "O", "O", "O", "O", "O", "O", "O", "O", "O", "O", "O", "O", "K", "K", "K", "K", "K", "Ta", "Ta", "Ta", "Ta", "Ta", "O", "O", "O", "O", "O", "O", "O", "O", "O", "O", "Pt", "Pt", "Pt", "Pt", "Pt", "Pt", "Pt", "Pt", "Pt", "Pt", "Pt", "Pt", "Pt", "Pt", "Pt", "Pt", "Pt", "Pt", "Pt", "Pt", "Pt", "Pt", "Pt", "Pt", "Pt", "Pt", "Pt", "Pt", "Pt", "Pt", "Pt", "Pt", "Pt", "Pt", "Pt", "Pt", "Pt", "Pt", "Pt", "Pt", "Pt", "Pt", "Pt", "Pt", "Pt", "Pt", "Pt", "Pt", "Pt", "Pt", "Pt", "Pt", "Pt", "Pt", "Pt", "Pt", "Pt", "Pt", "Pt", "Pt", "Pt", "Pt", "Pt", "Pt"], "positions_angstrom": [[-1.664, -13.933, 5.5], [-1.664, -9.952, 5.5], [-1.664, -5.971, 5.5], [-1.664, -1.99, 5.5], [-1.664, -17.914, 5.5], [-0.127, -15.924, 6.348], [-0.127, -11.943, 6.348], [-0.127, -7.962, 6.348], [-0.127, -3.981, 6.348], [-0.127, -19.904, 6.348], [-2.76, -13.934, 6.911], [-2.76, -9.953, 6.911], [-2.76, -5.972, 6.911], [-2.76, -1.991, 6.911], [-2.76, -17.915, 6.911], [-3.111, -15.923, 6.815], [-3.111, -11.942, 6.815], [-3.111, -7.962, 6.815], [-3.111, -3.981, 6.815], [-3.111, -19.904, 6.815], [-1.571, -13.933, 8.311], [-1.571, -9.952, 8.311], [-1.571, -5.971, 8.311], [-1.571, -1.99, 8.311], [-1.571, -17.914, 8.311], [-4.484, -13.933, 8.116], [-4.484, -9.952, 8.116], [-4.484, -5.971, 8.116], [-4.484, -1.99, 8.116], [-4.484, -17.914, 8.116], [-2.815, -15.924, 9.638], [-2.815, -11.943, 9.638], [-2.815, -7.962, 9.638], [-2.815, -3.981, 9.638], [-2.815, 0.0, 9.638], [0.0, -13.933, 9.638], [0.0, -9.952, 9.638], [0.0, -5.971, 9.638], [0.0, -1.99, 9.638], [0.0, -17.914, 9.638], [0.0, -15.924, 9.638], [0.0, -11.943, 9.638], [0.0, -7.962, 9.638], [0.0, -3.981, 9.638], [0.0, 0.0, 9.638], [-4.398, -13.958, 11.13], [-4.431, -9.951, 11.146], [-4.451, -5.974, 11.164], [-4.432, -1.99, 11.146], [-4.4, -17.891, 11.132], [-1.556, -13.939, 11.014], [-1.536, -9.942, 11.046], [-1.559, -5.973, 11.029], [-1.53, -2.001, 11.049], [-1.556, -17.908, 11.012], [-0.05, -15.922, 12.752], [-0.055, -11.931, 12.737], [-0.106, -7.981, 12.852], [-0.109, -3.965, 12.84], [-0.057, -19.921, 12.741], [-2.759, -13.93, 12.426], [-2.813, -9.973, 12.379], [-2.824, -5.973, 12.374], [-2.818, -1.976, 12.373], [-2.76, -17.919, 12.424], [-2.991, -15.922, 12.514], [-3.066, -11.958, 12.392], [-3.04, -7.975, 12.456], [-3.044, -3.97, 12.444], [-3.061, -19.889, 12.39], [-1.47, -13.834, 13.749], [-1.736, -10.129, 13.866], [-1.705, -5.964, 13.83], [-1.774, -1.83, 13.881], [-1.474, -18.001, 13.749], [-4.912, -5.956, 15.805], [-3.586, -23.398, 15.843], [-4.986, -10.895, 15.818], [-3.614, -8.439, 15.847], [-7.768, -5.97, 15.826], [-6.336, -23.403, 15.942], [-5.108, -15.922, 15.866], [-3.764, -13.47, 15.716], [-7.857, -10.891, 15.768], [-6.374, -8.402, 15.954], [-4.933, -20.934, 15.829], [-3.737, -18.357, 15.705], [-7.998, -15.914, 15.871], [-6.568, -13.489, 15.741], [-7.781, -20.904, 15.773], [-6.518, -18.36, 15.724], [-6.388, -6.779, 18.093], [-4.986, -24.216, 18.092], [-6.427, -11.811, 17.999], [-4.997, -9.309, 18.096], [-3.558, -6.786, 18.042], [-7.818, -24.224, 18.075], [-6.501, -16.759, 18.072], [-5.082, -14.23, 18.026], [-3.568, -11.779, 17.974], [-7.826, -9.3, 18.093], [-6.421, -21.698, 18.086], [-5.126, -19.197, 17.963], [-3.677, -16.785, 18.082], [-7.9, -14.262, 18.066], [-3.612, -21.727, 18.071], [-7.92, -19.299, 17.958], [-7.845, -7.64, 20.245], [-6.438, -5.152, 20.245], [-7.845, -12.616, 20.245], [-6.438, -10.128, 20.245], [-5.03, -7.64, 20.245], [-3.623, -5.152, 20.245], [-7.845, -17.592, 20.245], [-6.438, -15.104, 20.245], [-5.03, -12.616, 20.245], [-3.623, -10.128, 20.245], [-7.845, -22.568, 20.245], [-6.438, -20.08, 20.245], [-5.03, -17.592, 20.245], [-3.623, -15.104, 20.245], [-5.03, -22.568, 20.245], [-3.623, -20.08, 20.245], [-5.03, -5.981, 22.512], [-3.623, -23.398, 22.512], [-5.03, -10.957, 22.512], [-3.623, -8.469, 22.512], [-7.845, -5.981, 22.512], [-6.438, -23.398, 22.512], [-5.03, -15.933, 22.512], [-3.623, -13.445, 22.512], [-7.845, -10.957, 22.512], [-6.438, -8.469, 22.512], [-5.03, -20.909, 22.512], [-3.623, -18.421, 22.512], [-7.845, -15.933, 22.512], [-6.438, -13.445, 22.512], [-7.845, -20.909, 22.512], [-6.438, -18.421, 22.512]]}, "structure_relaxed_by_DFT": {"cell_angstrom": [[-5.63, 0.0, 0.0], [0.0, -19.905, 0.0], [0.0, 0.0, 28.012]], "elements": ["O", "O", "O", "O", "O", "K", "K", "K", "K", "K", "Ta", "Ta", "Ta", "Ta", "Ta", "O", "O", "O", "O", "O", "O", "O", "O", "O", "O", "O", "O", "O", "O", "O", "K", "K", "K", "K", "K", "Ta", "Ta", "Ta", "Ta", "Ta", "O", "O", "O", "O", "O", "O", "O", "O", "O", "O", "O", "O", "O", "O", "O", "K", "K", "K", "K", "K", "Ta", "Ta", "Ta", "Ta", "Ta", "O", "O", "O", "O", "O", "O", "O", "O", "O", "O", "Pt", "Pt", "Pt", "Pt", "Pt", "Pt", "Pt", "Pt", "Pt", "Pt", "Pt", "Pt", "Pt", "Pt", "Pt", "Pt", "Pt", "Pt", "Pt", "Pt", "Pt", "Pt", "Pt", "Pt", "Pt", "Pt", "Pt", "Pt", "Pt", "Pt", "Pt", "Pt", "Pt", "Pt", "Pt", "Pt", "Pt", "Pt", "Pt", "Pt", "Pt", "Pt", "Pt", "Pt", "Pt", "Pt", "Pt", "Pt", "Pt", "Pt", "Pt", "Pt", "Pt", "Pt", "Pt", "Pt", "Pt", "Pt", "Pt", "Pt", "Pt", "Pt", "Pt", "Pt"], "positions_angstrom": [[-1.664, -13.933, 5.5], [-1.664, -9.952, 5.5], [-1.664, -5.971, 5.5], [-1.664, -1.99, 5.5], [-1.664, -17.914, 5.5], [-0.127, -15.924, 6.348], [-0.127, -11.943, 6.348], [-0.127, -7.962, 6.348], [-0.127, -3.981, 6.348], [-0.127, -19.904, 6.348], [-2.76, -13.934, 6.911], [-2.76, -9.953, 6.911], [-2.76, -5.972, 6.911], [-2.76, -1.991, 6.911], [-2.76, -17.915, 6.911], [-3.111, -15.923, 6.815], [-3.111, -11.942, 6.815], [-3.111, -7.962, 6.815], [-3.111, -3.981, 6.815], [-3.111, -19.904, 6.815], [-1.571, -13.933, 8.311], [-1.571, -9.952, 8.311], [-1.571, -5.971, 8.311], [-1.571, -1.99, 8.311], [-1.571, -17.914, 8.311], [-4.484, -13.933, 8.116], [-4.484, -9.952, 8.116], [-4.484, -5.971, 8.116], [-4.484, -1.99, 8.116], [-4.484, -17.914, 8.116], [-2.815, -15.924, 9.638], [-2.815, -11.943, 9.638], [-2.815, -7.962, 9.638], [-2.815, -3.981, 9.638], [-2.815, 0.0, 9.638], [0.0, -13.933, 9.638], [0.0, -9.952, 9.638], [0.0, -5.971, 9.638], [0.0, -1.99, 9.638], [0.0, -17.914, 9.638], [0.0, -15.924, 9.638], [0.0, -11.943, 9.638], [0.0, -7.962, 9.638], [0.0, -3.981, 9.638], [0.0, 0.0, 9.638], [-4.372, -13.943, 11.106], [-4.412, -9.937, 11.122], [-4.453, -5.975, 11.147], [-4.417, -2.004, 11.123], [-4.37, -17.904, 11.106], [-1.578, -13.927, 10.966], [-1.554, -9.913, 10.987], [-1.599, -5.973, 10.957], [-1.553, -2.031, 10.988], [-1.576, -17.92, 10.969], [0.009, -15.92, 12.546], [0.004, -11.912, 12.539], [-0.058, -7.982, 12.669], [-0.061, -3.962, 12.651], [-0.006, -19.944, 12.549], [-2.728, -13.927, 12.471], [-2.764, -9.969, 12.382], [-2.79, -5.971, 12.37], [-2.774, -1.978, 12.375], [-2.731, -17.921, 12.477], [-2.933, -15.921, 12.522], [-3.0, -11.924, 12.381], [-3.018, -7.963, 12.459], [-3.027, -3.985, 12.441], [-2.993, -19.927, 12.381], [-1.216, -13.839, 13.539], [-1.511, -10.072, 13.728], [-1.464, -5.957, 13.638], [-1.552, -1.905, 13.746], [-1.209, -17.992, 13.53], [-4.768, -5.942, 15.542], [-3.496, -23.335, 15.596], [-4.88, -10.954, 15.603], [-3.535, -8.458, 15.616], [-7.644, -5.952, 15.604], [-6.234, -23.38, 15.714], [-4.972, -15.891, 15.635], [-3.63, -13.487, 15.316], [-7.776, -10.954, 15.558], [-6.291, -8.38, 15.742], [-4.811, -20.855, 15.595], [-3.615, -18.299, 15.291], [-7.861, -15.898, 15.624], [-6.416, -13.478, 15.514], [-7.67, -20.794, 15.562], [-6.376, -18.333, 15.497], [-6.272, -6.76, 17.833], [-4.889, -24.225, 17.824], [-6.325, -11.826, 17.756], [-4.9, -9.339, 17.832], [-3.446, -6.795, 17.788], [-7.731, -24.21, 17.814], [-6.378, -16.753, 17.804], [-4.946, -14.229, 17.772], [-3.461, -11.836, 17.721], [-7.739, -9.329, 17.823], [-6.305, -21.668, 17.808], [-4.978, -19.18, 17.717], [-3.552, -16.807, 17.802], [-7.787, -14.269, 17.784], [-3.492, -21.718, 17.808], [-7.804, -19.25, 17.712], [-7.742, -7.647, 19.964], [-6.335, -5.159, 19.964], [-7.742, -12.623, 19.964], [-6.335, -10.135, 19.964], [-4.927, -7.647, 19.964], [-3.52, -5.159, 19.964], [-7.742, -17.6, 19.964], [-6.335, -15.112, 19.964], [-4.927, -12.623, 19.964], [-3.52, -10.135, 19.964], [-7.742, -22.576, 19.964], [-6.335, -20.088, 19.964], [-4.927, -17.6, 19.964], [-3.52, -15.112, 19.964], [-4.927, -22.576, 19.964], [-3.52, -20.088, 19.964], [-4.927, -5.988, 22.23], [-3.52, -23.405, 22.23], [-4.927, -10.965, 22.23], [-3.52, -8.476, 22.23], [-7.742, -5.988, 22.23], [-6.335, -23.405, 22.23], [-4.927, -15.941, 22.23], [-3.52, -13.453, 22.23], [-7.742, -10.965, 22.23], [-6.335, -8.476, 22.23], [-4.927, -20.917, 22.23], [-3.52, -18.429, 22.23], [-7.742, -15.941, 22.23], [-6.335, -13.453, 22.23], [-7.742, -20.917, 22.23], [-6.335, -18.429, 22.23]]}, "run_times": ["search of a film's placings with PET-MAD (139 atoms): 114 s on 16 vCPUs (AMD EPYC).", "r²SCAN+rVV10 relaxation of a slab, 5 runs (64 to 139 atoms): 62 to 1,999 s each on 16 vCPUs (AMD EPYC, Intel Xeon).", "r²SCAN+rVV10 levels of a slab (139 atoms): 309 s on 16 vCPUs (Intel Xeon)."]}